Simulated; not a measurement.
{"title": "A matched pair for the selective deposition of HfO₂: Hf(OtBu)₄, with pyridine as the inhibitor, on Cu(111) and on HfO₂", "precursor": "Hf(OtBu)₄ [tetrakis(tert-butoxo)hafnium]", "inhibitor": "pyridine", "co-reactant": "H₂O [water]", "series": ["Selective deposition: each precursor, after pyridine, on two surfaces. The first is bare Cu(111), and the second is amorphous HfO₂ with 6.7 OH per nm²", "Selective deposition: Hf(OtBu)₄ [tetrakis(tert-butoxo)hafnium], after each inhibitor, on two surfaces. The first is bare Cu(111), and the second is amorphous HfO₂ with 6.7 OH per nm²"], "method": "Plane-wave PAW DFT, on periodic slabs. Learned potentials quenched any glass and proposed the poses and paths, and r²SCAN+rVV10 refined the lowest, so it gives the structures, bond lengths and charges. The other functionals' energies are single points on those structures, with hybrids only where the slab has a gap. A lower pose or path may exist, and only a few sorts of first reaction were searched. On a layer those were up to three sorts at what is left of the surface, and one attack on the inhibitor.", "known_errors": "Such calculations failed our test of whether they predict a measured selectivity. A kinetic rule, which we fixed beforehand, turned their energies into a call of growth on one surface, on the other, or with no selectivity. It was right for 22 of 50 published cases (44%), where always saying “no selectivity” is right for 25. Of the 25 selective cases it got 6 and had 3 backwards, and it called 9 of the other 25 selective. Where all the functionals agreed it was right for 19 of 38. On 24 further cases it got 11, as does that same guess. This tests the slabs, the energies and that rule together, and says nothing of any one energy's accuracy. The simpler comparisons of rates that are given here weren't tested themselves, and neither they nor the methods' agreement should be read as a forecast of whether or where a film grows. Each surface is one small, ideal patch, which is taken to stay as it is. A rate is that of the most reactive site that was found, however scarce, so a face with few such sites can seem as reactive as one with many. Steps, grain boundaries, dirt, later reactions, the precursor's decomposition in the gas and the growth of nuclei are left out, so a ratio of first steps' rates isn't a film's selectivity. This method's transition states missed our check against measurements: r²SCAN+rVV10 put 18 of 19, mostly of small molecules on silicon and metals, lower against the gas than experiments do, and was off by 0.38 eV on average (76% of their mean size, or 3.7 decades in a rate at 250 °C), and rev-vdW-DF2 by 0.30 eV (59%). A second check judged r²SCAN+rVV10's mean errors by pass marks that we fixed beforehand. Its measurements are mostly of small molecules, and its desorptions mostly of weakly bound ones, near 200 K. The 55 free-energy barriers to desorption from metals were 22% off, mostly too high, which passes, but is no better than guessing one value for all (rev-vdW-DF2 was 30% off, mostly too low, and misses). Without Au and Ag r²SCAN+rVV10's error is 32%, which would miss. The 31 on bare oxides and graphite were 18% off, which passes (rev-vdW-DF2 was 29% off, and misses). The 20 prefactors of desorption were 1.5 decades off, mostly too high, which only just passes, but is no better than guessing one value for all. The 16 free-energy barriers to a first reaction on metals were 26% off, mostly too low, which misses (rev-vdW-DF2 was 26% off, mostly too low, and misses). The 14 free-energy barriers to a layer's decomposition on metals were 51% off, mostly too high, which misses, and is no better than guessing one value for all (rev-vdW-DF2 was 50% off, and misses). The worst was four times too high, in a perfect layer that left its fragments no free site, and 3 more layers gave no value. The 10 chances that a precursor reacts at a collision were 4.2 decades off, too high in 8, which misses, and is no better than guessing one value for all (rev-vdW-DF2 was 4.0 decades off, too high in 8, and misses). About half of those references are our estimates from the dose that saturates a face, whereas the calculation is for its best site. The 12 chances that H₂ or CH₄ reacts at a collision with a metal were 1.6 decades off, too high in 12, which passes (rev-vdW-DF2 was 1.0 decades off, too high in 10, and passes). The 43 full layers' densities were 27% off, which misses. On metals the outcome was right for 42 of 43 molecules that react on heating, and 18 of 27 that leave whole, which misses. Another 5 of its slowest cases hadn't ended. No rate was checked for a precursor of Mo, Ru or Hf, on a native oxide, or for any precursor on a layer.", "definitions": "Energies are electronic ones, in eV, with no zero-point term. A binding energy, a top and a reaction energy count from the surface and the molecule apart, and are negative where they lie lower. A reaction's top is its highest saddle, or what stands in for one, and its products may lie higher still. Its barrier is that top above the whole molecule's bound state, as it's given. No barrier was searched between that state and the gas or a path's start, so the desorption barrier is taken as the binding's size. A reaction's values are those of the site where its path was followed, and its product may lie lower at another. A table of the fastest reaction's rates takes each method's own fastest at each temperature. But on a layer each reaction's way in from the gas was followed too, and gives the top where it's the harder step. A layer's loss counts from the intact layer, with any co-reactant apart. It's that of one of the better-held molecules, so a weaker one may go sooner, and the last ones later. A method that has no value for it is given r²SCAN+rVV10's in the fates. Those and the uptakes are a freshly dosed layer's, before any co-reactant. A star marks what is bound to the surface, and ·H a molecule or ligand that has taken up a hydrogen.", "rates": {"about": "Rates are by transition-state theory, from each named method's energies on r²SCAN+rVV10's structures, with a value for each temperature. The spread is the range of the methods' logarithms. rev-vdW-DF2 and optB88-vdW are close kin, so their agreement shows little. Gases are ideal, with their translation, rigid rotation, symmetry number and spin. Calculated vibrations are r²SCAN+rVV10's harmonic ones, of the whole molecule and of the surface's light atoms that it engages. A small imaginary one counts as real, and any under 50 cm⁻¹ is raised to that. Estimated vibrations come from a rule of ours, which turns a gas's rigid motions into soft vibrations and is fitted to calculated ones, so their prefactors are only typical ones. On 919 calculated states, most of them outside that fit, it misses the free energy's thermal part by 12% on average (about 13-fold in a rate at 280 °C), and by far more with bulky ligands, so it's shifted to match a like calculated state where there is one. For a bulky precursor that is bonded or reacting on an insulator's layer, that shift instead comes from fits of ours to how tightly its structure is held, made on about 4,000 calculated states. With each face left out in turn, they miss those states' thermal part by 5% on average (about threefold in a rate at 250 °C). They're less sure in the most crowded states, and at a top that is no saddle. On a conductor's layer the same fits are used, and are less sure, since they were made on insulators. They're corrected there by half of their mean miss on the clean face, for that precursor or else for others. Every site is taken to cover 0.2 nm², to match the calculated one, to ignore its neighbours and to trap each molecule that strikes it while it's empty. Desorption follows from that by detailed balance. “At once” marks a constant over kT/h, about 10¹³ s⁻¹, where this theory fails and no spread is given. A reaction's rate is how fast an unreacted site is converted for good, if that were its only reaction. A product can fall back until its by-product leaves, or until a further step uses it up, which is assumed to take a second. Only the time that a site spends unreacted is counted, so a rate can exceed that step's. A layer's group that leaves as a molecule counts as lost only once it's in the gas. An H atom that splits off an arriving molecule on a metal is assumed not to return. The rate includes the wait for a molecule, so it can't exceed the collisions, and methods that all reach that limit may still differ on the barrier. Tunnelling, other conformers and a weakly bound molecule's free gliding are left out, so the spread isn't the whole error. These are single steps on an ideal face, and not rates of growth.", "celsius": [150, 250, 350], "pressures_Pa": {"precursor": 10, "inhibitor": 100, "co-reactant": 100}}, "surfaces": {"Cu(111)": {"is": "bare Cu(111)", "work_function_eV": {"r²SCAN+rVV10": 4.94}}, "HfO₂": {"is": "amorphous HfO₂ with 6.7 OH per nm²", "note": "This is one patch of 1.2 nm² of one glass, whose sites differ from each other and from other patches'.", "slab's_band_edges_from_the_vacuum_eV": {"r²SCAN+rVV10": {"highest_filled": -5.68, "lowest_empty": -1.39}, "HSE06-D3(BJ)": {"highest_filled": -6.37, "lowest_empty": -1.07}}}}, "precursor_on_the_clean_surfaces": {"Cu(111)": {"cell": "1.48 nm², 108 atoms before the gas, 3×3 k-points and 540 eV", "whole_molecule": {"held_by": "4 bonds between its Hf and the face's Cu and 2 bonds between its O and the face's Cu", "shortest_distances_Å": {"its Hf to the face's Cu": 2.94, "its O to the face's Cu": 2.05}, "its_most_stretched_bond": "Hf–O, by 10%", "bader_charge_of_the_bound_molecule_e": -0.1, "binding_energy_eV": {"r²SCAN+rVV10": -1.62, "rev-vdW-DF2": -0.87, "optB88-vdW": -1.29, "spread": "0.75 eV (46%)"}, "vibrations": "calculated", "desorption": {"log10_prefactor_per_second_at_250_C": 22.0, "log10_rate_constant_per_second": {"r²SCAN+rVV10": [2.8, 6.5, 8.9], "rev-vdW-DF2": [11.7, "at once", "at once"], "optB88-vdW": [6.7, 9.7, 11.6], "spread": [8.9, null, null]}}}, "fastest_reaction_by_r²SCAN+rVV10_at_250_C": {"equation": "Hf(OtBu)₄ → Hf(OtBu)₃* + OtBu*", "doubts": ["Some of these results are doubtful; see the notes after them."], "sort": "scission of its Hf–OtBu bond", "lengths_at_its_top_Å": {"Hf–O, parting": 3.09}, "bader_charge_of_the_gas's_atoms_at_its_end_e": -0.12, "barrier_eV": {"r²SCAN+rVV10": 0.59, "rev-vdW-DF2": 0.52, "optB88-vdW": 0.53, "spread": "0.07 eV (12%)"}, "top_eV": {"r²SCAN+rVV10": -1.03, "rev-vdW-DF2": -0.35, "optB88-vdW": -0.76, "spread": "0.68 eV (66%)"}, "reaction_energy_eV": {"r²SCAN+rVV10": -1.97, "rev-vdW-DF2": -1.26, "optB88-vdW": -1.66, "spread": "0.71 eV (36%)"}, "vibrations": "calculated", "log10_prefactor_per_second_at_250_C": 13.8, "notes_on_the_results": {"doubts": ["By r²SCAN+rVV10 at 250 °C its product mostly falls back, so its rate rests on the assumed further step, and would be higher if that is quicker, as when its parts move apart on the metal or one of them desorbs.", "On its path the molecule comes near its periodic image, so the values include that contact.", "Its reaction energy is that of a lower form of the product, to which no way was calculated."]}}, "log10_rate_of_the_fastest_reaction_per_site_per_second": {"r²SCAN+rVV10": [4.1, 3.0, 0.1], "rev-vdW-DF2": [-1.0, -3.8, -5.7], "optB88-vdW": [3.6, 0.0, -2.5], "spread": [5.1, 6.8, 5.8]}, "other_reactions": [{"equation": "Hf(OtBu)₄ → C₁₆H₃₅HfO₄* + H*, by C–H scission", "doubts": ["Some of these results are doubtful; see the notes after them."], "r²SCAN+rVV10": {"reaction_energy_eV": -1.03}, "notes_on_the_results": {"doubts": ["Its reaction energy is that of a lower form of the product, to which no way was calculated."]}}]}, "HfO₂": {"cell": "2.39 nm², 210 atoms before the gas, 1×1 k-points and 540 eV", "whole_molecule": {"held_by": "2 bonds between its Hf and the face's O, 1 bond between its O and the face's Hf and 3 hydrogen bonds between its O and the face's H", "shortest_distances_Å": {"its Hf to the face's O": 2.16, "its O to the face's Hf": 2.27, "its O to the face's H": 1.61}, "its_most_stretched_bond": "Hf–O, by 17%", "bader_charge_of_the_bound_molecule_e": 0.02, "binding_energy_eV": {"r²SCAN+rVV10": -2.5, "rev-vdW-DF2": -1.85, "optB88-vdW": -2.44, "HSE06-D3(BJ)": -2.52, "ωB97M-V": -2.71, "spread": "0.86 eV (34%)"}, "vibrations": "calculated", "desorption": {"log10_prefactor_per_second_at_250_C": 25.4, "log10_rate_constant_per_second": {"r²SCAN+rVV10": [-3.1, 2.4, 6.1], "rev-vdW-DF2": [4.8, 8.7, 11.4], "optB88-vdW": [-2.4, 3.0, 6.5], "HSE06-D3(BJ)": [-3.2, 2.3, 6.0], "ωB97M-V": [-5.5, 0.4, 4.4], "spread": [10.3, 8.3, 7.0]}}}, "fastest_reaction_by_r²SCAN+rVV10_at_250_C": {"equation": "O–H* + Hf(OtBu)₄ → O–Hf(OtBu)₃* + tBuOH", "sort": "exchange of its OtBu with the face's O–H", "lengths_at_its_top_Å": {"O–H, parting": 1.21, "H–O, forming": 1.22, "Hf–O, forming": 2.18}, "barrier_eV": {"r²SCAN+rVV10": 0.43, "rev-vdW-DF2": 0.34, "optB88-vdW": 0.39, "HSE06-D3(BJ)": 0.38, "ωB97M-V": 0.58, "spread": "0.24 eV (56%)"}, "top_eV": {"r²SCAN+rVV10": -2.08, "rev-vdW-DF2": -1.5, "optB88-vdW": -2.05, "HSE06-D3(BJ)": -2.13, "ωB97M-V": -2.12, "spread": "0.63 eV (30%)"}, "reaction_energy_with_the_by_product_in_the_gas_eV": {"r²SCAN+rVV10": -1.41, "rev-vdW-DF2": -1.07, "optB88-vdW": -1.36, "HSE06-D3(BJ)": -1.52, "ωB97M-V": -1.38, "spread": "0.45 eV (32%)"}, "desorption_barrier_of_the_by_product_eV": {"r²SCAN+rVV10": 0.82, "rev-vdW-DF2": 0.6, "optB88-vdW": 0.87, "HSE06-D3(BJ)": 0.81, "ωB97M-V": 0.93, "spread": "0.33 eV (40%)"}, "vibrations": "calculated", "log10_prefactor_per_second_at_250_C": 13.3, "notes_on_the_results": {"doubts": ["A neighbouring proton served, and at the path's end its group hasn't got the reacting group's own in return."]}}, "log10_rate_of_the_fastest_reaction_per_site_per_second": {"r²SCAN+rVV10": [4.1, 4.0, 4.0], "rev-vdW-DF2": [4.1, 4.0, 3.7], "optB88-vdW": [4.1, 4.0, 4.0], "HSE06-D3(BJ)": [4.1, 4.0, 4.0], "ωB97M-V": [4.1, 4.0, 4.0], "spread": [0.0, 0.0, 0.3]}, "other_reactions": [{"equation": "Hf(OtBu)₄ → Hf(OtBu)₃* + OtBu*", "doubts": ["Its top is the highest structure on the lowest way through all that DFT's search calculated, and may be no true saddle.", "Some of these results are doubtful; see the notes after them."], "r²SCAN+rVV10": {"reaction_energy_eV": -1.97}, "notes_on_the_results": {"doubts": ["At 250 °C its product mostly falls back.", "Its reaction energy is that of a lower form of the product, to which no way was calculated."]}}]}}, "inhibitor_on_the_clean_surfaces": {"Cu(111)": {"cell": "0.88 nm², 64 atoms before the gas, 4×4 k-points and 510 eV", "whole_molecule": {"held_by": "1 bond between its N and the face's Cu", "shortest_distances_Å": {"its N to the face's Cu": 2.07}, "bader_charge_of_the_bound_molecule_e": 0.04, "binding_energy_eV": {"r²SCAN+rVV10": -0.98, "rev-vdW-DF2": -0.78, "optB88-vdW": -0.84, "spread": "0.20 eV (20%)"}, "vibrations": "calculated", "desorption": {"log10_prefactor_per_second_at_250_C": 16.4, "log10_rate_constant_per_second": {"r²SCAN+rVV10": [6.1, 8.1, 9.4], "rev-vdW-DF2": [8.5, 10.0, 11.0], "optB88-vdW": [7.7, 9.4, 10.5], "spread": [2.4, 1.9, 1.6]}}}, "fastest_reaction_by_r²SCAN+rVV10_at_250_C": {"equation": "pyridine → C₅H₄N* + H*, by C–H scission", "doubts": ["Some of these results are doubtful; see the notes after them."], "sort": "scission of one of its C–H bonds", "lengths_at_its_top_Å": {"C–H, parting": 1.57}, "bader_charge_of_the_gas's_atoms_at_its_end_e": -0.69, "barrier_eV": {"r²SCAN+rVV10": 1.07, "rev-vdW-DF2": 1.16, "optB88-vdW": 1.27, "spread": "0.20 eV (19%)"}, "top_eV": {"r²SCAN+rVV10": 0.09, "rev-vdW-DF2": 0.39, "optB88-vdW": 0.43, "spread": "0.34 eV"}, "reaction_energy_eV": {"r²SCAN+rVV10": -0.76, "rev-vdW-DF2": -0.35, "optB88-vdW": -0.32, "spread": "0.44 eV (58%)"}, "vibrations": "calculated", "log10_prefactor_per_second_at_250_C": 12.6, "notes_on_the_results": {"doubts": ["By r²SCAN+rVV10 at 250 °C its H could return within a second, so its rate holds only if that H is carried off."]}}, "log10_rate_of_the_fastest_reaction_per_site_per_second": {"r²SCAN+rVV10": [1.1, 1.2, 1.3], "rev-vdW-DF2": [-2.3, -1.6, -1.1], "optB88-vdW": [-2.8, -2.0, -1.4], "spread": [3.9, 3.2, 2.7]}}, "HfO₂": {"cell": "1.19 nm², 105 atoms before the gas, 1×1 k-points and 540 eV", "whole_molecule": {"held_by": "1 bond between its N and the face's Hf", "shortest_distances_Å": {"its N to the face's Hf": 2.52}, "bader_charge_of_the_bound_molecule_e": 0.04, "binding_energy_eV": {"r²SCAN+rVV10": -1.37, "rev-vdW-DF2": -1.19, "optB88-vdW": -1.4, "HSE06-D3(BJ)": -1.48, "ωB97M-V": -1.47, "spread": "0.29 eV (21%)"}, "vibrations": "calculated", "desorption": {"log10_prefactor_per_second_at_250_C": 17.0, "log10_rate_constant_per_second": {"r²SCAN+rVV10": [2.2, 5.1, 7.0], "rev-vdW-DF2": [4.3, 6.8, 8.4], "optB88-vdW": [1.8, 4.7, 6.7], "HSE06-D3(BJ)": [0.9, 4.0, 6.1], "ωB97M-V": [1.0, 4.1, 6.2], "spread": [3.4, 2.8, 2.3]}}}, "reactions": "None was found, of the sorts that are searched."}}, "inhibitor_layers": {"Cu(111)": {"form": "a layer of C₅H₄N from pyridine, held by N–Cu and C–Cu bonds (pyridine → C₅H₄N* + ½ H₂)", "molecules_in_the_cell": 7, "molecules_per_nm2": 4.7, "height_Å": 5.3, "bonds_to_the_face": {"C–Cu": {"for_each_molecule": 1.7, "mean_Å": 2.06}, "N–Cu": {"for_each_molecule": 1.0, "mean_Å": 2.0}}, "share_of_the_face_hidden_from_above": 0.95, "widest_opening_from_above_Å": 1.0, "widest_opening_with_one_missing_Å": 2.7, "energy_of_adding_the_first_eV": {"r²SCAN+rVV10": -0.44, "rev-vdW-DF2": -0.2, "optB88-vdW": -0.22, "spread": "0.24 eV (55%)"}, "loss_by_H₂O": {"equation": "C₅H₄N* + H₂O → pyridine + OH*", "doubts": ["Some of these results are doubtful; see the notes after them."], "top_eV": {"r²SCAN+rVV10": 0.66, "rev-vdW-DF2": 0.75, "optB88-vdW": 0.67, "spread": "0.09 eV (14%)"}, "reaction_energy_with_the_by_product_in_the_gas_eV": {"r²SCAN+rVV10": 0.17, "rev-vdW-DF2": 0.15, "optB88-vdW": 0.19, "spread": "0.04 eV (24%)"}, "vibrations": "calculated", "log10_rate_per_molecule_per_second": {"r²SCAN+rVV10": [-5.6, -4.2, -3.2], "rev-vdW-DF2": [-6.6, -5.0, -3.9], "optB88-vdW": [-5.8, -4.3, -3.3], "spread": [1.0, 0.8, 0.7]}, "notes_on_the_results": {"doubts": ["A stretch of its way has no located saddle, and a higher one may lie there."]}}, "notes_on_the_results": {"doubts": ["At 200 °C, with the inhibitor at 100 Pa and what it gives off at 0.1 Pa, this layer's free energy is about 0.8 eV a cell above that of a layer of 2 molecules, by r²SCAN+rVV10 and a lone molecule's thermal terms. So it would fill only with more of the inhibitor, or less of that gas."]}}, "HfO₂": {"form": "a layer of whole pyridine molecules (pyridine → pyridine*)", "doubts": ["Some of these results are doubtful; see the notes after them."], "molecules_in_the_cell": 2, "molecules_per_nm2": 1.7, "height_Å": 3.2, "bonds_to_the_face": {"N–Hf": {"for_each_molecule": 1.0, "mean_Å": 2.47}}, "share_of_the_face_hidden_from_above": 0.38, "widest_opening_from_above_Å": 7.4, "widest_opening_with_one_missing_Å": 9.1, "face's_protons_left_in_the_cell": {"O–H": 8}, "energy_of_adding_the_first_eV": {"r²SCAN+rVV10": -1.37, "rev-vdW-DF2": -1.19, "optB88-vdW": -1.4, "HSE06-D3(BJ)": -1.48, "ωB97M-V": -1.47, "spread": "0.29 eV (21%)"}, "notes_on_the_results": {"doubts": ["By r²SCAN+rVV10 this form wouldn't be taken up in 100 s at 100 Pa and then stay for a second, between 100 and 300 °C, so the layer may not form.", "The layer that we call full hides 38% of the face, not counting the face's own groups, and has an opening 7.4 Å wide. One more molecule can be added, and only our criterion on its energy stops the layer there."]}}}, "precursor_on_a_full_layer": {"Cu(111)": {"note": "These take the layer as given, though r²SCAN+rVV10 doesn't show it to stay at 350 °C.", "cell": "1.48 nm², with 178 atoms in the slab and its layer, 2×2 k-points and a cutoff of 540 eV", "whole_molecule": {"held_by": "no bond or hydrogen bond, going by distances", "shortest_distances_Å": {"its Hf to an inhibitor's H": 3.25}, "height_of_its_Hf_above_the_undisturbed_layer's_highest_heavy_atom_Å": 4.0, "bader_charge_of_the_bound_molecule_e": 0.01, "binding_energy_eV": {"r²SCAN+rVV10": -0.88, "rev-vdW-DF2": -0.73, "optB88-vdW": -1.17, "spread": "0.44 eV (50%)"}, "vibrations": "estimated", "desorption": {"log10_rate_constant_per_second": {"r²SCAN+rVV10": [11.7, "at once", "at once"], "rev-vdW-DF2": ["at once", "at once", "at once"], "optB88-vdW": [8.2, 10.7, 12.3]}}}, "fastest_reaction_by_r²SCAN+rVV10_at_250_C": {"equation": "Hf(OtBu)₄ → C₁₆H₃₅HfO₄* + H*, by C–H scission", "doubts": ["Its way in between the inhibitors wasn't followed all the way from the gas, and may have a higher point.", "Some of these results are doubtful; see the notes after them."], "sort": "scission of one of its C–H bonds", "lengths_at_its_top_Å": {"C–H, parting": 1.9}, "barrier_eV": {"r²SCAN+rVV10": 3.29, "rev-vdW-DF2": 3.44, "optB88-vdW": 3.43, "spread": "0.15 eV (5%)"}, "reaction_energy_eV": {"r²SCAN+rVV10": 2.04, "rev-vdW-DF2": 2.36, "optB88-vdW": 1.88, "spread": "0.48 eV (24%)"}, "vibrations": "estimated", "log10_prefactor_per_second_at_250_C": 11.4, "notes_on_the_results": {"doubts": ["By r²SCAN+rVV10 at 250 °C its H could return within a second, so its rate holds only if that H is carried off.", "The search moved inhibitors by up to 1.7 Å across the face, and the energies include that. No barrier to those moves was calculated, so the layer may block more than this shows."]}}, "log10_rate_of_the_fastest_reaction_per_site_per_second": {"r²SCAN+rVV10": [-33.2, -28.0, -24.4], "rev-vdW-DF2": [-36.9, -30.9, -26.8], "optB88-vdW": [-31.5, -26.6, -23.2], "spread": [5.4, 4.3, 3.6]}}, "HfO₂": "It wasn't calculated, since this layer isn't shown to stay at any of these temperatures, by any of the methods."}, "precursor_on_a_layer_with_one_molecule_missing": {"Cu(111)": {"note": "These take the layer as given, though r²SCAN+rVV10 doesn't show it to stay at 350 °C.", "cell": "1.48 nm², with 168 atoms in the slab and its layer, 2×2 k-points and a cutoff of 540 eV", "whole_molecule": {"held_by": "no bond or hydrogen bond, going by distances", "shortest_distances_Å": {"its Hf to an inhibitor's H": 3.22}, "height_of_its_Hf_above_the_undisturbed_layer's_highest_heavy_atom_Å": 3.2, "bader_charge_of_the_bound_molecule_e": -0.01, "binding_energy_eV": {"r²SCAN+rVV10": -0.97, "rev-vdW-DF2": -0.79, "optB88-vdW": -1.26, "spread": "0.47 eV (48%)"}, "vibrations": "estimated", "desorption": {"log10_prefactor_per_second_at_250_C": 20.8, "log10_rate_constant_per_second": {"r²SCAN+rVV10": [10.6, 12.6, "at once"], "rev-vdW-DF2": [12.8, "at once", "at once"], "optB88-vdW": [7.2, 9.8, 11.6], "spread": [5.6, null, null]}}}, "fastest_reaction_by_r²SCAN+rVV10_at_250_C": {"equation": "Hf(OtBu)₄ → C₁₆H₃₅HfO₄* + H*, by C–H scission", "doubts": ["Some of these results are doubtful; see the notes after them."], "sort": "scission of one of its C–H bonds", "lengths_at_its_top_Å": {"C–H, parting": 1.8}, "barrier_eV": {"r²SCAN+rVV10": 1.78, "rev-vdW-DF2": 1.94, "optB88-vdW": 1.97, "spread": "0.19 eV (11%)"}, "top_eV": {"r²SCAN+rVV10": 0.81, "rev-vdW-DF2": 1.15, "optB88-vdW": 0.71, "spread": "0.44 eV (54%)"}, "reaction_energy_eV": {"r²SCAN+rVV10": 0.4, "rev-vdW-DF2": 0.8, "optB88-vdW": 0.32, "spread": "0.48 eV (120%)"}, "vibrations": "estimated", "log10_prefactor_per_second_at_250_C": 11.9, "notes_on_the_results": {"doubts": ["By r²SCAN+rVV10 at 250 °C its H could return within a second, so its rate holds only if that H is carried off."]}}, "log10_rate_of_the_fastest_reaction_per_site_per_second": {"r²SCAN+rVV10": [-13.6, -12.0, -10.9], "rev-vdW-DF2": [-17.7, -15.3, -13.6], "optB88-vdW": [-12.5, -11.1, -10.1], "spread": [5.2, 4.2, 3.5]}}, "HfO₂": "It wasn't calculated, since this layer isn't shown to stay at any of these temperatures, by any of the methods."}, "comparison": {"about": "These are calculated steps on ideal slabs, and no forecast of whether or where a film grows, even where the methods agree. A rule that we built on such steps called 22 of 50 published cases of selective deposition rightly (44%), where always saying “no selectivity” gets 25. What follows comes from the same states as the rates above. The precursor's uptake is how often an empty site gains it for at least a second. Where the bound molecule stays that long, every collision is assumed to count, less any that a calculated saddle before that state turns back. Otherwise it's the collisions times the chance of its likeliest reaction that leaves its central atom there. It has a range where a product can fall back or carry that atom off, or where the whole molecule, if it ignored its neighbours, would fill most sites but leaves within a second, as the further step that uses that state up takes a second or no time. Where r²SCAN+rVV10 has a by-product leave within that second, its calculated exit is the further step, and gives no range. By our own criterion the inhibitor stays where a lone molecule takes the layer's form within 100 s at 100 Pa, and then can't return to the gas within a second. A form that loses an H to a metal, or an acidic one to a bare metallic nitride's N or a metal's adsorbed O (whose hop to the metal is assumed), stays instead unless it's over 0.2 eV uphill in free energy, with that H adsorbed or gone as H₂ at 0.1 Pa, and always where we lack the H's energy. The layer is then taken to be complete, unless heat removes one of its molecules, or takes one over the top of a scission on a metal (other than a β hydrogen's), within a second, which may only thin it, and the precursor then has no rate. Nor has it where a form that wouldn't last crosses such a top, or loses one of two fragments other than H, sooner than it returns to the gas. Otherwise, where no form stays the surface is taken to be clean, though a few molecules may still break there, and where only another form does, whose layer wasn't calculated, the precursor has no rate. A layer is full by our own cut-off on what a further molecule gains, and a missing molecule's site is as it was before the inhibitor came. Further bonds, cross-links and reactions of a molecule's leftover ligands are left out, and only a few sorts of loss were searched. A form that has given off a by-product is assumed not to return, though on a hydroxylated oxide it might, by taking a neighbouring OH's proton.", "the_inhibitor's_fate": {"Cu(111)": {"note": "These leave out its decomposition, which has no calculated rate.", "r²SCAN+rVV10": ["stays but may not fill its layer", "stays only if its by-product can't return", "doesn't stay"], "rev-vdW-DF2": ["doesn't stay", "doesn't stay", "doesn't stay"], "optB88-vdW": ["doesn't stay", "doesn't stay", "doesn't stay"]}, "HfO₂": {"r²SCAN+rVV10": ["doesn't stay", "doesn't stay", "doesn't stay"], "rev-vdW-DF2": ["doesn't stay", "doesn't stay", "doesn't stay"], "optB88-vdW": ["doesn't stay", "doesn't stay", "doesn't stay"], "HSE06-D3(BJ)": ["doesn't stay", "doesn't stay", "doesn't stay"], "ωB97M-V": ["doesn't stay", "doesn't stay", "doesn't stay"]}}, "log10_of_the_precursor's_uptake_on_Cu(111)_over_that_on_HfO₂": {"without the inhibitor": {"r²SCAN+rVV10": [0.0, -1.0, "-3.9 to -0.2"], "rev-vdW-DF2": [-5.1, "-7.8 to -4.9", "-9.4 to -5.1"], "optB88-vdW": [-0.5, "-4.0 to -1.0", "-6.5 to -2.1"], "spread": [5.1, 6.8, 5.5]}}, "at_250_C": {"the inhibitor": "By r²SCAN+rVV10, on Cu(111) the inhibitor stays only if its by-product can't return, and on HfO₂ it doesn't stay. On Cu(111) the layer's form lasts only if the H that it loses is carried off. On Cu(111) the full layer's free energy is about 1.2 eV a cell above that of the clean face, with its by-product at 0.1 Pa, so it may not fill. On Cu(111) no rate is given for the layer's loss by heat. By rev-vdW-DF2 and optB88-vdW, on Cu(111) it doesn't stay.", "without the inhibitor": "By r²SCAN+rVV10, on Cu(111) the precursor is taken up by reacting (Hf(OtBu)₄ → Hf(OtBu)₃* + OtBu*), at about 10^3 s⁻¹. On HfO₂ the precursor is taken up by reacting (O–H* + Hf(OtBu)₄ → O–Hf(OtBu)₃* + tBuOH), at about 10^4 s⁻¹. Its calculated uptake is at least tenfold faster on HfO₂ by all 3 methods. It's over 1 s⁻¹ on both by r²SCAN+rVV10 and optB88-vdW."}}}